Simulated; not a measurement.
{"formula": "MoCr4Pt", "space_group": "F-43m", "property": "altermagnetism and spin splitting", "method": {"name": "r²SCAN", "program": "The DFT code and BoltzTraP2 26.3.1", "known_error": "Its classing of a given order agreed with a second analysis for all 137 antiferromagnets in our tests, and r²SCAN overstated the largest splitting by 40% in the one metal that we set against photoemission (Yang et al., arXiv:2405.12575)."}, "caution": "The crystal's structure or ground state is in some doubt; see the notes after the results.", "structure": {"cell": {"a": 6.737}, "sites": [["Mo", "4a", 0, 0, 0], ["Cr", "16e", 0.6265, 0.6265, 0.6265], ["Pt", "4c", 0.25, 0.25, 0.25]], "relaxed_in": "r²SCAN", "starting_structure": "a calculated one from the Alexandria database"}, "values": {"is_altermagnet": true, "largest_spin_moment_within_a_sphere_μB": 0.78, "wave_type": "d", "mean_splitting_in_the_top_1_eV_of_filled_states_eV": 0.142, "mean_splitting_in_the_bottom_1_eV_of_empty_states_eV": 0.16, "largest_splitting_in_those_filled_states_eV": 0.874, "largest_spin_polarisation_of_a_current_percent": 17, "is_clearly_below_other_sorts_of_order": false, "best_other_order_less_best_altermagnet_meV_per_magnetic_atom": 3.7}, "ground_state": {"method": "r²SCAN", "program": "dft", "energy_above_hull_meV_per_atom": 313, "magnetic_order": "antiferromagnetic"}, "notes_on_the_results": {"notes": ["In the calculated order, spins are opposed in 2/3 of the Cr–Cr pairs at 2.35 Å and in 2/3 at 2.41 Å. The real crystal's pattern can be another.", "It is an altermagnet, of d-wave type. No translation or inversion takes one spin's atoms to the other's, but a fourfold rotoinversion does. So the two spins' bands are split, with a sign that changes across two surfaces through Γ. Of the orders that were searched, the best that isn't an altermagnet lies within 4 meV per Cr of it, which is too close to rank. An order that alternates from cell to cell is no altermagnet. For each of the 3 distinct ways to double the cell, the one that is most like this order was also run, with no atom moved from this order's own relaxed structure. The lowest of those, which alternates across the (111) planes, lies 7.4 meV per Cr higher. The energy that is given for the best other order counts the lowest of the doubled cells too.", "The splittings leave out spin–orbit coupling, and are between each band and the same band of the other spin at its k-point. A mean splitting is over a mesh of 1,009 k-points that is skewed to keep off the planes where symmetry allows no splitting. The largest splitting found in the top 1 eV of the filled states is 0.87 eV, between −0.65 and +0.23 eV from the Fermi level, at a point near k = (0.58, 0.43, 0.43). Bands are paired in order of energy, which understates a splitting where they cross. By BoltzTraP2, at 300 K and with one relaxation time for both spins, a current is polarised by up to 17%, one way along [0 1 1] and the other way along [0 1 −1]. Here k is in the reciprocal axes of the conventional cell.", "The remaining notes are on the crystal's structure and ground state.", "DFT often gives a metal weak moments that the real one lacks, so this one's may not be real.", "In its magnetic order, a distortion strains the crystal by up to 0.8%, which is averaged out in the structure that is given."]}, "run_times": {"this_property": ["r²SCAN single point with band energies (6 atoms, 1,152 k-points, bands at 504 k-points, spin-polarised): 60 s on 16 vCPUs (Intel Xeon).", "BoltzTraP2, band interpolation and Boltzmann transport for one spin (6 atoms, 7 bands, 428 irreducible k-points): 5 s on 16 vCPUs (AMD EPYC).", "r²SCAN single point, 5 runs (spin-polarised): from 39 s (6 atoms, 8×8×8 k-mesh) to 2.1 min (12 atoms, 256 k-points) on 4 vCPUs (Intel Xeon), summing to 8.3 min.", "r²SCAN single point, 2 runs (12 atoms, 256 k-points, spin-polarised): 44 to 47 s each on 16 vCPUs (Intel Xeon).", "Together these used 75 vCPU-minutes."]}}